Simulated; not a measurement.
{"material": "CuPd(110) on NbB(111) (CrB structure)", "family": "metal films on borides", "design": {"metal": "CuPd(110)", "substrate": "NbB(111)"}, "interface": "CuPd(110) on NbB(111) (CrB structure)", "metal_structure": "caesium chloride", "model": "A clean film on a clean face, at 0 K. It is strained to a common cell with at least six of its atoms to a layer, and never to a smaller one or a multiple of that, even where the two lattices match, so it usually meets the face at many different sites. The work of adhesion is the work to part them, or twice the metal's surface energy if that is less. The contact angle follows from it by the Young–Dupré equation.", "method": "r²SCAN+rVV10 with PAW at 450 eV, in the DFT code. The learned potential PET-MAD searched for the face's reconstruction and the film's placing, and DFT relaxed the lowest that it found, with the ceramic's lower half held and the film's outer layers rigid. There is no dipole correction. Each material's crystal and surface energy, and an insulator's band edges, were calculated once beforehand, and aren't among this design's timed runs.", "check_against_measurements": {"summary": "The work of adhesion was compared with published wetting, mostly read at second hand (Samsonov 1973, Passerone 2006 and 2007, and others). Nearly all is of liquid drops, whose works were divided by 0.78, the median ratio of the liquids' measured tensions to the calculated surface energies. On 18 pairs, changes were 1.21 J/m² off, against 1.36 for predicting none. All 18 were calculated to wet fully, though 13 were measured at over 90°, perhaps on oxidised faces. Each value is then twice the metal's surface energy, whatever the substrate. With one disputed pair, Cu on TiB₂, the method is no better than predicting no change. The height is unchecked. Those pairs are all on TiB₂, ZrB₂ and HfB₂, so the other borides are unchecked, as are films of Sb, Bi and compounds.", "properties": {"work of adhesion": {"bar": "missed, with an error in a change of 1.21 J/m² where at most 0.45 was allowed, and 55% of signs right where 80% were needed", "least_change_taken_as_resolved": "1.3 J/m²"}}}, "warnings": ["The film is perfectly ordered, and none of its elements is let gather at a face. Its contact angle is only formal."], "work_of_adhesion_J_per_m2": 3.9, "work_to_part_J_per_m2": 3.97, "work_to_part_before_sides_relax_J_per_m2": 4.36, "work_to_part_by_PET_MAD_J_per_m2": 3.62, "given_back_as_sides_relax_J_per_m2": {"film": 0.26, "ceramic": 0.13}, "contact_angle_degrees": 0, "metal_surface_energy_J_per_m2": 1.95, "ceramic_surface_energy_mean_of_both_faces_J_per_m2": 3.44, "first_layer_above_highest_ceramic_atom_angstrom": 1.8, "first_layer_to_nearest_ceramic_atom": {"Cu–B": {"least_angstrom": 2.24, "mean_angstrom": 2.56, "film_atoms": 5, "film_atoms_near_the_least": 3, "near_means_within_angstrom": 0.35}, "Cu–Nb": {"least_angstrom": 2.6, "mean_angstrom": 2.66, "film_atoms": 5, "film_atoms_near_the_least": 5, "near_means_within_angstrom": 0.35}, "Pd–B": {"least_angstrom": 2.13, "mean_angstrom": 2.44, "film_atoms": 5, "film_atoms_near_the_least": 4, "near_means_within_angstrom": 0.35}, "Pd–Nb": {"least_angstrom": 2.54, "mean_angstrom": 2.65, "film_atoms": 5, "film_atoms_near_the_least": 5, "near_means_within_angstrom": 0.35}}, "in_the_top_angstrom_of_a_cell_of_the_bare_face": "2 B and 2 Nb", "area_angstrom2": 61.8, "film_principal_strains": [0.0596, -0.0624], "angle_as_laid_between_film_shortest_in_plane_bond_and_face_shortest_repeat_degrees": 19.7, "k_mesh": [4, 3, 1], "crystals": ["NbB is indexed in Cmcm, with a = 3.293 Å, b = 8.729 Å, c = 3.163 Å, as DFT relaxed it. It started from the Crystallography Open Database's entry 1511254, which PET-MAD relaxed first.", "CuPd is indexed in Pm-3m, with a = 2.966 Å, as DFT relaxed it. It started from the Crystallography Open Database's entry 9008813, which PET-MAD relaxed first."], "structure_relaxed_by_PET_MAD": {"cell_angstrom": [[-5.827, -4.416, 0.0], [2.34, -8.831, 0.0], [0.0, 0.0, 26.647]], "elements": ["B", "B", "B", "Nb", "Nb", "Nb", "Nb", "Nb", "Nb", "B", "B", "B", "B", "B", "B", "Nb", "Nb", "Nb", "Nb", "Nb", "Nb", "B", "B", "B", "B", "B", "B", "Nb", "Nb", "Nb", "Nb", "Nb", "Nb", "B", "B", "B", "B", "B", "B", "Nb", "Nb", "Nb", "Nb", "Nb", "Nb", "B", "B", "B", "Pd", "Pd", "Pd", "Pd", "Pd", "Cu", "Cu", "Cu", "Cu", "Cu", "Pd", "Pd", "Pd", "Pd", "Pd", "Cu", "Cu", "Cu", "Cu", "Cu", "Pd", "Pd", "Pd", "Pd", "Pd", "Cu", "Cu", "Cu", "Cu", "Cu", "Pd", "Pd", "Pd", "Pd", "Pd", "Cu", "Cu", "Cu", "Cu", "Cu"], "positions_angstrom": [[0.075, -0.478, 5.5], [-2.25, -9.309, 5.5], [-1.087, -4.894, 5.5], [-2.317, -6.939, 5.596], [-1.155, -2.523, 5.596], [-3.479, -11.354, 5.596], [-4.621, -8.679, 6.088], [-3.458, -4.263, 6.088], [0.044, -8.679, 6.088], [-4.763, -6.29, 6.096], [-1.26, -10.705, 6.096], [-0.098, -6.29, 6.096], [0.095, -2.763, 7.583], [-2.23, -11.595, 7.583], [-1.067, -7.179, 7.583], [-0.025, -0.367, 7.799], [-2.349, -9.198, 7.799], [-1.187, -4.783, 7.799], [-3.477, -6.543, 8.24], [-2.315, -2.128, 8.24], [1.188, -6.543, 8.24], [1.059, -4.148, 8.431], [-3.606, -4.148, 8.431], [-0.103, -8.564, 8.431], [-4.561, -5.044, 9.834], [-1.054, -9.462, 9.847], [0.107, -5.048, 9.851], [-0.026, -2.656, 10.011], [-2.349, -11.482, 10.024], [-1.183, -7.07, 10.024], [-3.47, -8.831, 10.47], [-2.307, -4.412, 10.452], [1.2, -8.821, 10.488], [-3.616, -6.431, 10.636], [-2.439, -2.011, 10.662], [1.063, -6.424, 10.67], [-4.553, -7.322, 12.026], [-3.368, -2.916, 12.039], [0.127, -7.328, 12.051], [-4.691, -4.941, 12.224], [-1.173, -9.389, 12.256], [-0.034, -4.969, 12.277], [-2.351, -6.712, 12.603], [-1.112, -2.289, 12.608], [-3.455, -11.092, 12.665], [-3.596, -8.711, 12.82], [-2.364, -4.356, 12.749], [1.103, -8.715, 12.863], [-0.809, -12.044, 14.395], [-0.88, -16.616, 14.816], [-3.513, -12.409, 14.847], [-3.708, -16.555, 14.8], [-3.872, -20.738, 14.332], [0.317, -18.738, 14.807], [-2.089, -14.442, 14.782], [-2.314, -18.713, 14.754], [-5.216, -14.258, 14.783], [0.549, -14.178, 14.775], [-0.6, -10.476, 16.916], [-0.773, -14.887, 16.942], [-1.047, -19.337, 16.925], [-3.62, -14.819, 16.892], [-3.823, -19.24, 16.843], [-2.005, -12.656, 16.872], [-2.306, -17.051, 16.948], [-2.655, -21.472, 16.892], [-5.162, -17.048, 16.866], [0.564, -17.057, 16.865], [-0.686, -13.073, 19.05], [-0.915, -17.489, 19.05], [-3.484, -13.073, 19.05], [-3.714, -17.489, 19.05], [-3.943, -21.904, 19.05], [0.37, -19.697, 19.05], [-2.2, -15.281, 19.05], [-2.429, -19.697, 19.05], [-4.999, -15.281, 19.05], [0.599, -15.281, 19.05], [-0.571, -10.865, 21.147], [-0.8, -15.281, 21.147], [-1.03, -19.697, 21.147], [-3.599, -15.281, 21.147], [-3.828, -19.697, 21.147], [-2.085, -13.073, 21.147], [-2.314, -17.489, 21.147], [-2.544, -21.904, 21.147], [-5.113, -17.489, 21.147], [0.485, -17.489, 21.147]]}, "structure_relaxed_by_DFT": {"cell_angstrom": [[-5.827, -4.416, 0.0], [2.34, -8.831, 0.0], [0.0, 0.0, 26.647]], "elements": ["B", "B", "B", "Nb", "Nb", "Nb", "Nb", "Nb", "Nb", "B", "B", "B", "B", "B", "B", "Nb", "Nb", "Nb", "Nb", "Nb", "Nb", "B", "B", "B", "B", "B", "B", "Nb", "Nb", "Nb", "Nb", "Nb", "Nb", "B", "B", "B", "B", "B", "B", "Nb", "Nb", "Nb", "Nb", "Nb", "Nb", "B", "B", "B", "Pd", "Pd", "Pd", "Pd", "Pd", "Cu", "Cu", "Cu", "Cu", "Cu", "Pd", "Pd", "Pd", "Pd", "Pd", "Cu", "Cu", "Cu", "Cu", "Cu", "Pd", "Pd", "Pd", "Pd", "Pd", "Cu", "Cu", "Cu", "Cu", "Cu", "Pd", "Pd", "Pd", "Pd", "Pd", "Cu", "Cu", "Cu", "Cu", "Cu"], "positions_angstrom": [[0.075, -0.478, 5.5], [-2.25, -9.309, 5.5], [-1.087, -4.894, 5.5], [-2.317, -6.939, 5.596], [-1.155, -2.523, 5.596], [-3.479, -11.354, 5.596], [-4.621, -8.679, 6.088], [-3.458, -4.263, 6.088], [0.044, -8.679, 6.088], [-4.763, -6.29, 6.096], [-1.26, -10.705, 6.096], [-0.098, -6.29, 6.096], [0.095, -2.763, 7.583], [-2.23, -11.595, 7.583], [-1.067, -7.179, 7.583], [-0.025, -0.367, 7.799], [-2.349, -9.198, 7.799], [-1.187, -4.783, 7.799], [-3.477, -6.543, 8.24], [-2.315, -2.128, 8.24], [1.188, -6.543, 8.24], [1.059, -4.148, 8.431], [-3.606, -4.148, 8.431], [-0.103, -8.564, 8.431], [-4.566, -5.036, 9.803], [-1.062, -9.452, 9.825], [0.1, -5.039, 9.827], [-0.038, -2.646, 9.988], [-2.358, -11.473, 10.002], [-1.196, -7.06, 10.008], [-3.486, -8.813, 10.46], [-2.32, -4.39, 10.435], [1.185, -8.8, 10.467], [-3.63, -6.412, 10.603], [-2.453, -1.99, 10.636], [1.048, -6.411, 10.648], [-4.578, -7.306, 11.986], [-3.376, -2.89, 12.0], [0.104, -7.309, 12.016], [-4.688, -4.92, 12.18], [-1.188, -9.348, 12.232], [-0.049, -4.936, 12.24], [-2.384, -6.671, 12.585], [-1.118, -2.251, 12.589], [-3.465, -11.072, 12.639], [-3.632, -8.697, 12.821], [-2.375, -4.324, 12.738], [1.073, -8.678, 12.861], [-0.839, -11.992, 14.324], [-0.869, -16.583, 14.786], [-3.542, -12.428, 14.803], [-3.689, -16.481, 14.749], [-3.884, -20.659, 14.278], [0.272, -18.724, 14.774], [-2.027, -14.388, 14.753], [-2.304, -18.664, 14.707], [-5.297, -14.203, 14.729], [0.565, -14.099, 14.725], [-0.598, -10.489, 16.835], [-0.761, -14.884, 16.885], [-1.048, -19.338, 16.855], [-3.615, -14.783, 16.809], [-3.825, -19.232, 16.75], [-1.99, -12.656, 16.799], [-2.311, -17.042, 16.896], [-2.664, -21.457, 16.845], [-5.133, -17.034, 16.809], [0.578, -17.061, 16.811], [-0.678, -13.072, 18.969], [-0.908, -17.488, 18.969], [-3.478, -13.072, 18.969], [-3.707, -17.488, 18.969], [-3.936, -21.904, 18.969], [0.377, -19.696, 18.969], [-2.193, -15.28, 18.969], [-2.422, -19.696, 18.969], [-4.992, -15.28, 18.969], [0.606, -15.28, 18.969], [-0.564, -10.864, 21.066], [-0.793, -15.28, 21.066], [-1.022, -19.696, 21.066], [-3.592, -15.28, 21.066], [-3.822, -19.696, 21.066], [-2.078, -13.072, 21.066], [-2.307, -17.488, 21.066], [-2.537, -21.904, 21.066], [-5.106, -17.488, 21.066], [0.492, -17.488, 21.066]]}, "work_of_adhesion_is_capped": "The calculated work to part is larger than the metal's own work of cohesion, so the work of adhesion is the latter. The work to part is the interface's, and a margin of under about 0.1 J/m² doesn't settle which would break first.", "run_times": ["search of a film's placings with PET-MAD (88 atoms): 48 s on 16 vCPUs (Intel Xeon).", "r²SCAN+rVV10 relaxation of a slab, 5 runs (40 to 88 atoms): 34 to 278 s each on 16 vCPUs (AMD EPYC, Intel Xeon)."]}